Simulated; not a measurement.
{"formula": "Ca3Rh4P4", "space_group": "I-43m", "property": "Bader charges", "method": {"name": "r²SCAN, with Bader's analysis of the density", "program": "our DFT code", "known_error": "In our tests on over 100 crystals, our DFT code's and VASP's mean charges of an element differed by 0.01 e in the median, and by about 0.3 e at most, in perchlorates, where our DFT code's match a calculation with all the electrons."}, "notes": ["A Bader charge is not an oxidation state: in a salt it's usually smaller, and in an alloy it also counts how the atoms share the space.", "Our own script averages the atoms' charges, and gives any maximum of the density on a bond between two like atoms of a non-metal or metalloid to those atoms.", "Electrons between the atoms, as in an electride, count as an atom's unless the density has a maximum there."], "caution": "The crystal's structure or ground state is in some doubt; see the notes after the results.", "structure": {"cell": {"a": 7.33}, "sites": [["Ca", "6b", 0, 0.5, 0.5], ["Rh", "8c", 0.1456, 0.1456, 0.1456], ["P", "8c", 0.3207, 0.3207, 0.3207]], "relaxed_in": "r²SCAN", "starting_structure": "a calculated one from the Alexandria database"}, "values": {"mean_charges_e": {"Ca": 1.4, "Rh": -0.47, "P": -0.58}, "mean_basin_volumes_Å3": {"Ca": 13.7, "Rh": 19.1, "P": 19.8}}, "ground_state": {"method": "r²SCAN", "program": "our DFT code", "energy_above_hull_meV_per_atom": 96, "magnetic_order": "none"}, "notes_on_the_results": {"notes": ["The remaining notes are on the crystal's structure and ground state.", "Another structure of this formula, one built by analogy with a form of Nd₃Rh₄P₄, in space group Immm, lies 87 meV per atom below the crystal."]}, "run_times": {"this_property": ["Our DFT code, r²SCAN single point with Bader charges (11 atoms, 8×8×8 k-mesh): 36 s on 4 vCPUs (Intel Xeon)."]}}